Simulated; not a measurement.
{"formula": "Ca2Pt3Sn5", "space_group": "Cmc2_1", "property": "Mössbauer parameters", "of": {"nucleus": "119Sn"}, "method": {"name": "r²SCAN", "program": "dft", "known_error": "In our tests its isomer shifts missed 27 measured ones by 0.12 mm/s on average, and its splittings were typically a quarter off, and too large for tin(II)."}, "notes": ["The parameters are for atoms at rest. Velocities are for the γ ray of 23.87 keV. The splitting has the sign of eQVzz, for the excited level's tabulated quadrupole moment Q of −132 mb (Stone, IAEA, INDC(NDS)-0833, 2021). A site's number counts its element's sites in the structure's order.", "The isomer shift is against CaSnO₃ or SnO₂, from the density at the nucleus by a straight line that is fitted to the measured shifts of 27 sites. How well it ranks similar crystals hasn't been tested.", "Spin–orbit coupling is left out, which can move the gradients at and beside Pt and Sn. In our tests it moved some heavy elements' by next to nothing, and Bi's in Bi₂Se₃ by over half.", "Where the asymmetry is near 1, the signs and Vzz's axis say little."], "values": {"sites": {"Sn1": {"isomer_shift_mm_per_s": 1.94, "quadrupole_splitting_mm_per_s": -1.52, "Vzz_1e21_V_per_m2": 18.2, "asymmetry": 0.19, "Vzz_axis": "at 83° to its shortest bond (to Pt)"}, "Sn2": {"isomer_shift_mm_per_s": 1.89, "quadrupole_splitting_mm_per_s": -0.64, "Vzz_1e21_V_per_m2": 7.15, "asymmetry": 0.69, "Vzz_axis": "towards a neighbouring Pt"}, "Sn3": {"isomer_shift_mm_per_s": 2.05, "quadrupole_splitting_mm_per_s": -0.85, "Vzz_1e21_V_per_m2": 10.2, "asymmetry": 0.14, "Vzz_axis": "at 87° to its shortest bond (to Pt)"}, "Sn4": {"isomer_shift_mm_per_s": 2.05, "quadrupole_splitting_mm_per_s": 0.64, "Vzz_1e21_V_per_m2": -6.74, "asymmetry": 0.95, "Vzz_axis": "at 26° to its shortest bond (to Pt)"}, "Sn5": {"isomer_shift_mm_per_s": 1.75, "quadrupole_splitting_mm_per_s": -0.33, "Vzz_1e21_V_per_m2": 3.93, "asymmetry": 0.26, "Vzz_axis": "towards a neighbouring Pt"}}, "mean_isomer_shift_mm_per_s": 1.94}, "structure": {"cell": {"a": 4.476, "b": 26.615, "c": 7.395}, "sites": [["Ca", "4a", 0, 0.0232, 0], ["Ca", "4a", 0, 0.3273, 0.0295], ["Pt", "4a", 0, 0.1067, 0.744], ["Pt", "4a", 0, 0.2778, 0.5325], ["Pt", "4a", 0, 0.4492, 0.7842], ["Sn", "4a", 0, 0.0972, 0.3771], ["Sn", "4a", 0, 0.2053, 0.8197], ["Sn", "4a", 0, 0.2087, 0.2454], ["Sn", "4a", 0, 0.3816, 0.4919], ["Sn", "4a", 0, 0.4526, 0.1625]], "relaxed_in": "r²SCAN", "starting_structure": "a calculated one from the Alexandria database"}, "ground_state": {"method": "r²SCAN", "program": "dft", "energy_above_hull_meV_per_atom": 0, "magnetic_order": "none"}, "notes_on_the_results": {"notes": ["By Löwdin's projections, Sn1's valence shell holds 1.46 s and 2.78 p electrons, of which the p orbital along the axis of Vzz holds 0.78 electrons, and the two across it 1.00 each on average; Sn2's valence shell holds 1.44 s and 2.71 p electrons, of which the p orbital along the axis of Vzz holds 0.85 electrons, and the two across it 0.93 each on average; Sn3's valence shell holds 1.47 s and 2.71 p electrons, of which the p orbital along the axis of Vzz holds 0.82 electrons, and the two across it 0.95 each on average. These counts move charge from anions to cations, so they compare only between sites with like neighbours, and to about 0.03 electron. In our tests such counts followed large changes of a gradient, but not always those of about 10%. In a few test crystals an s electron was worth about +3.6 mm/s of shift, and a p electron −0.4."]}, "run_times": {"this_property": ["r²SCAN single point with electric field gradients, 2 runs (20 atoms): 31 s (450 k-points) and 61 s (288 k-points) on 16 vCPUs.", "r²SCAN single point (20 atoms, 288 k-points): 70 s on 16 vCPUs (Intel Xeon).", "Together these used 43 vCPU-minutes."]}}